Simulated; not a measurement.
{"material": "amorphous SiO₂/largely crystalline HfO₂ with an oxide layer of 50% Ce and 50% Zr", "family": "dipole layers between amorphous silica and largely crystalline hafnia", "design": {"dopant": "Ce", "codopant": "Zr", "share": 50}, "added_cations_1e14_per_cm2": {"Ce": 3.63, "Zr": 3.63}, "method": "Learned potentials made this structure. NEP89 quenched the two films, and PET-MAD relaxed them, and then, with every mass set to 25 u, melted the middle of the stack at 5000 K, held it at 3200 K for 4.5 ps, cooled it to 1400 K in 9 ps and then to 100 K, and relaxed it. r²SCAN at 500 eV (PAW, Γ point, dipole correction) then relaxed it for up to 12 steps, towards 0.12 eV/Å. Atoms tagged 0 stayed where the potentials put them, and those tagged 2 moved as one body. The undoped stacks' and crystalline oxides' values were calculated beforehand in the DFT code, with the same PAW files. A threshold shift is the vacuum step of a blank, which is the same stack with a layer of HfO₂, less this stack's.", "check_against_measurements": "This method missed its check: for six elements, differences between mean shifts were 0.32 V off, where 0.25 was allowed and predicting no change gives 0.44. That supports a large change's direction, and not its size. The other quantities are unchecked. No measured shift was compared for Ce. No measured shift was compared for Zr.", "limits": "There is no silicon channel, gate metal or fixed charge, and the layer was put at the interface by hand. The potentials have no explicit long-range electrostatics. PET-MAD's energies favour large dipoles more than r²SCAN's do, so it probably exaggerates differences between layers. The slab's free faces can set its gap. The melt's height is fixed by an assumed volume for each oxide, which the added thickness mostly repeats.", "note": "This is one small glass. Its step scatters from glass to glass by 0.6 to 1.2 V, depending on the layer, so only the mean of many is a prediction. A state's shares are as the DFT code divides it among the atoms, and another division would give other shares.", "zero_of_the_shifts": "The blank only adds HfO₂ to HfO₂, which should shift nothing, yet its vacuum step lies 0.26 ± 0.05 V from that of the stack with no layer, for an unknown cause. So the zero of these shifts is unsure by about that much, and those from the blank were mostly more negative than the measured ones.", "threshold_shift_of_all_cells_V": {"mean": -0.404, "standard_error": 0.06, "cells": 124, "mean_from_the_stack_with_no_layer": -0.144}, "r2SCAN": {"vacuum_step_hafnia_less_silica_eV": -0.76, "slab_gap_eV": 1.302, "highest_filled_state_shares": {"O": 0.95, "Si": 0.0, "Hf": 0.05, "Ce": 0.0, "Zr": 0.0}, "lowest_empty_state_shares": {"O": 0.03, "Si": 0.0, "Hf": 0.0, "Ce": 0.96, "Zr": 0.0}, "threshold_shift_V": -0.014, "largest_force_left_eV_per_angstrom": 0.098, "dopants": {"Ce": {"effective_coordination_number": 4.48, "oxygen_bond_angstrom": 2.21, "share_of_its_oxygens_on_Si": 0.25, "share_of_its_oxygens_on_Hf": 0.55}, "Zr": {"effective_coordination_number": 5.43, "oxygen_bond_angstrom": 2.077, "share_of_its_oxygens_on_Si": 0.05, "share_of_its_oxygens_on_Hf": 0.68}}, "Si_O_Si_bridges": 45, "oxygens_on_one_Si": 6, "O_O_bonds": 0}, "structure_from_the_learned_potentials": {"cell_angstrom": [10.5, 10.5, 29.0], "elements": "O O O O O O Si O O O O Si O Si O O O O O O Si Si O O O Si O O Si Si O O Si O O O Si Si O O O Si O Si O Si O O O O O Si Si Si O O Si Si O Si O Si O Si O O O Si O O O Si O O O Hf O O O Hf Hf Hf O O O Hf Hf O O O O O O O O O O O Hf O O Hf O Hf O Hf O O Hf Hf O O Hf O O Hf Hf Hf O O O O O Hf Hf Hf O O O O O O Hf O O O Hf Hf O O Hf Hf O O O O O O O O O O O O Ce O O O O Ce Ce Zr Ce Zr Zr Zr O O", "tags": "100011010110110101000100011010111101001101001011100110001101101100100010121122221211212212122221111112212112212121122112222121111212211211122212111111111111111111111111", "positions_angstrom": [[0.311, 5.422, 12.526], [0.661, 9.747, 8.009], [6.392, 0.08, 5.744], [7.056, 6.276, 7.634], [1.617, 0.352, 12.473], [6.625, 4.438, 9.547], [3.548, 4.322, 8.256], [3.727, 1.64, 11.717], [1.014, 5.761, 5.386], [1.774, 9.208, 10.389], [2.47, 2.356, 14.049], [2.032, 4.522, 5.685], [4.642, 6.977, 11.242], [6.837, 9.742, 9.769], [0.21, 8.219, 5.891], [8.744, 2.21, 9.332], [8.786, 9.761, 6.734], [3.699, 5.436, 9.377], [6.623, 9.384, 8.158], [3.448, 2.837, 8.903], [7.683, 5.137, 8.565], [4.766, 0.358, 11.679], [4.848, 4.446, 7.286], [6.923, 8.059, 5.809], [3.56, 4.6, 5.033], [10.307, 6.143, 9.42], [5.042, 4.399, 11.527], [0.083, 6.417, 7.797], [1.489, 10.301, 9.262], [8.781, 2.547, 7.758], [6.734, 8.442, 10.737], [2.627, 5.309, 11.681], [2.193, 9.394, 11.942], [1.275, 6.542, 15.384], [0.452, 0.403, 5.631], [0.677, 4.828, 9.917], [10.4, 6.648, 6.187], [6.131, 1.59, 6.311], [0.009, 7.204, 10.671], [6.033, 7.703, 13.382], [1.228, 3.154, 5.236], [1.23, 4.582, 11.426], [7.602, 1.926, 6.871], [0.953, 1.858, 6.197], [9.627, 7.578, 13.442], [5.069, 4.354, 5.68], [8.74, 5.838, 9.555], [3.816, 9.555, 11.992], [9.336, 1.538, 11.908], [2.431, 1.623, 6.806], [10.278, 2.245, 7.251], [2.302, 1.844, 12.506], [9.351, 1.089, 10.356], [3.51, 1.493, 7.999], [5.62, 2.829, 5.36], [5.017, 1.381, 7.465], [6.126, 7.402, 11.806], [6.628, 4.547, 11.171], [8.871, 6.285, 5.701], [4.022, 5.532, 10.951], [0.428, 0.87, 9.899], [7.275, 6.494, 6.042], [5.617, 0.228, 10.281], [0.2, 7.128, 12.327], [2.263, 4.556, 7.297], [8.531, 4.134, 7.626], [8.338, 10.327, 10.044], [10.399, 9.663, 6.563], [6.222, 5.468, 5.287], [3.064, 0.186, 8.808], [1.547, 8.059, 12.624], [7.186, 9.444, 6.623], [5.857, 0.47, 12.854], [4.046, 10.244, 23.955], [4.005, 9.13, 19.966], [7.562, 0.443, 18.733], [9.282, 2.597, 21.953], [7.542, 7.804, 23.909], [7.548, 10.246, 23.957], [5.793, 3.845, 23.537], [5.679, 2.866, 19.898], [7.544, 1.186, 22.432], [5.673, 4.78, 16.742], [5.939, 9.599, 18.252], [4.043, 2.551, 23.904], [6.433, 0.497, 14.705], [4.048, 6.431, 22.431], [9.295, 0.067, 22.143], [6.441, 4.47, 19.142], [4.042, 4.994, 23.963], [0.558, 6.65, 20.336], [2.288, 2.591, 21.952], [0.548, 4.991, 23.967], [9.29, 7.845, 21.952], [5.797, 0.068, 22.14], [5.702, 1.641, 18.277], [7.27, 6.879, 16.072], [8.498, 4.426, 17.134], [2.11, 2.725, 19.69], [8.273, 1.925, 17.462], [0.402, 8.82, 16.594], [5.797, 9.096, 23.529], [5.791, 2.594, 21.949], [4.185, 5.411, 18.136], [7.543, 4.996, 23.967], [10.058, 3.014, 17.085], [0.128, 3.715, 15.265], [0.538, 2.549, 23.908], [9.292, 3.846, 23.542], [5.852, 8.104, 19.92], [5.796, 5.315, 22.147], [4.04, 1.444, 20.342], [7.545, 6.434, 22.437], [4.114, 6.548, 20.258], [9.344, 10.035, 18.552], [2.299, 9.093, 23.53], [0.549, 6.428, 22.434], [6.9, 3.162, 16.307], [7.569, 3.494, 11.88], [2.304, 7.84, 21.945], [7.537, 2.553, 23.91], [4.052, 7.802, 23.903], [9.296, 5.319, 22.155], [2.285, 7.626, 19.864], [4.045, 1.182, 22.43], [9.36, 8.172, 19.784], [4.342, 7.348, 15.796], [7.561, 9.258, 20.099], [2.727, 1.562, 18.128], [0.553, 7.799, 23.901], [2.908, 4.477, 16.806], [2.296, 5.313, 22.144], [9.296, 9.098, 23.535], [7.568, 6.718, 20.138], [3.834, 3.906, 19.439], [0.546, 10.24, 23.96], [7.493, 5.876, 18.076], [4.179, 0.205, 18.745], [0.69, 3.562, 18.599], [2.293, 0.065, 22.141], [0.544, 1.181, 22.434], [2.294, 3.845, 23.537], [5.704, 7.031, 18.172], [5.798, 7.844, 21.945], [0.557, 1.282, 16.696], [0.832, 8.988, 19.627], [7.339, 1.571, 20.302], [8.009, 1.809, 14.838], [2.732, 6.914, 18.006], [5.426, 2.056, 15.487], [9.041, 7.23, 18.029], [7.53, 9.492, 15.652], [0.858, 1.184, 20.081], [1.34, 3.011, 11.818], [5.621, 5.76, 14.524], [7.271, 4.246, 14.605], [2.728, 9.687, 17.605], [3.753, 5.067, 14.165], [4.938, 10.088, 15.766], [8.937, 3.069, 13.408], [9.36, 7.868, 15.657], [2.367, 8.052, 16.182], [2.954, 0.953, 15.739], [2.016, 4.691, 15.126], [5.921, 8.445, 16.482], [0.809, 0.054, 18.307], [2.439, 9.716, 14.954], [7.023, 6.02, 11.75]]}, "structure_after_r2SCAN": {"cell_angstrom": [10.5, 10.5, 29.0], "elements": "O O O O O O Si O O O O Si O Si O O O O O O Si Si O O O Si O O Si Si O O Si O O O Si Si O O O Si O Si O Si O O O O O Si Si Si O O Si Si O Si O Si O Si O O O Si O O O Si O O O Hf O O O Hf Hf Hf O O O Hf Hf O O O O O O O O O O O Hf O O Hf O Hf O Hf O O Hf Hf O O Hf O O Hf Hf Hf O O O O O Hf Hf Hf O O O O O O Hf O O O Hf Hf O O Hf Hf O O O O O O O O O O O O Ce O O O O Ce Ce Zr Ce Zr Zr Zr O O", "tags": "100011010110110101000100011010111101001101001011100110001101101100100010121122221211212212122221111112212112212121122112222121111212211211122212111111111111111111111111", "positions_angstrom": [[0.318, 5.286, 12.39], [0.661, 9.747, 8.009], [6.392, 0.08, 5.744], [7.056, 6.276, 7.634], [1.661, 0.21, 12.441], [6.615, 4.432, 9.514], [3.548, 4.322, 8.256], [3.712, 1.513, 11.522], [1.014, 5.761, 5.386], [1.783, 9.127, 10.333], [2.609, 2.236, 13.854], [2.032, 4.522, 5.685], [4.65, 6.828, 11.448], [6.867, 9.648, 9.759], [0.21, 8.219, 5.891], [8.74, 2.118, 9.312], [8.786, 9.761, 6.734], [3.75, 5.418, 9.404], [6.623, 9.384, 8.158], [3.448, 2.837, 8.903], [7.683, 5.137, 8.565], [4.776, 0.259, 11.567], [4.848, 4.446, 7.286], [6.923, 8.059, 5.809], [3.56, 4.6, 5.033], [10.326, 6.058, 9.375], [5.117, 4.257, 11.5], [0.083, 6.417, 7.797], [1.51, 10.266, 9.253], [8.781, 2.547, 7.758], [6.688, 8.346, 10.729], [2.653, 5.07, 11.65], [2.244, 9.256, 11.88], [1.494, 6.174, 15.026], [0.452, 0.403, 5.631], [0.684, 4.71, 9.816], [10.4, 6.648, 6.187], [6.131, 1.59, 6.311], [0.108, 7.12, 10.58], [6.205, 7.71, 13.455], [1.228, 3.154, 5.236], [1.229, 4.43, 11.318], [7.602, 1.926, 6.871], [0.953, 1.858, 6.197], [9.676, 7.454, 13.272], [5.069, 4.354, 5.68], [8.752, 5.802, 9.568], [3.862, 9.43, 11.852], [9.312, 1.319, 11.87], [2.431, 1.623, 6.806], [10.278, 2.245, 7.251], [2.318, 1.71, 12.347], [9.357, 0.97, 10.299], [3.51, 1.493, 7.999], [5.62, 2.829, 5.36], [5.017, 1.381, 7.465], [6.156, 7.353, 11.893], [6.696, 4.466, 11.133], [8.871, 6.285, 5.701], [4.068, 5.404, 10.993], [0.452, 0.828, 9.899], [7.275, 6.494, 6.042], [5.683, 0.181, 10.221], [0.281, 6.985, 12.214], [2.263, 4.556, 7.297], [8.531, 4.134, 7.626], [8.391, 10.177, 9.993], [10.399, 9.663, 6.563], [6.222, 5.468, 5.287], [3.064, 0.186, 8.808], [1.637, 7.888, 12.532], [7.186, 9.444, 6.623], [5.807, 0.362, 12.791], [4.35, 9.684, 23.548], [4.293, 8.633, 19.518], [7.886, -0.12, 18.358], [9.587, 2.038, 21.546], [7.847, 7.244, 23.502], [7.852, 9.687, 23.55], [6.098, 3.286, 23.13], [6.008, 2.312, 19.518], [7.849, 0.627, 22.025], [5.876, 4.406, 16.468], [6.266, 9.073, 17.944], [4.348, 1.992, 23.497], [6.554, 0.218, 14.574], [4.353, 5.872, 22.024], [9.6, -0.492, 21.736], [7.018, 3.669, 18.548], [4.347, 4.435, 23.556], [0.849, 6.162, 19.924], [2.593, 2.031, 21.545], [0.853, 4.431, 23.56], [9.595, 7.286, 21.544], [6.102, -0.491, 21.733], [6.106, 1.166, 17.819], [7.533, 6.503, 15.764], [8.795, 4.0, 16.716], [2.487, 2.222, 19.31], [8.694, 1.492, 17.34], [0.693, 8.478, 16.245], [6.102, 8.537, 23.122], [6.096, 2.035, 21.542], [4.35, 5.011, 17.787], [7.848, 4.436, 23.56], [10.342, 2.62, 16.853], [0.325, 3.333, 14.995], [0.843, 1.989, 23.5], [9.597, 3.286, 23.134], [6.146, 7.625, 19.547], [6.101, 4.756, 21.74], [4.386, 0.896, 19.884], [7.85, 5.875, 22.03], [4.364, 6.035, 19.831], [9.616, 9.424, 18.085], [2.603, 8.534, 23.123], [0.854, 5.869, 22.028], [7.087, 2.691, 16.372], [7.71, 3.442, 11.764], [2.609, 7.281, 21.538], [7.842, 1.993, 23.503], [4.357, 7.242, 23.496], [9.601, 4.759, 21.748], [2.56, 7.209, 19.474], [4.349, 0.623, 22.022], [9.693, 7.622, 19.426], [4.532, 6.941, 15.513], [7.901, 8.705, 19.744], [3.13, 1.166, 17.679], [0.858, 7.24, 23.494], [3.08, 4.022, 16.499], [2.601, 4.754, 21.738], [9.6, 8.538, 23.128], [7.824, 6.14, 19.726], [4.227, 3.423, 19.054], [0.851, 9.681, 23.553], [7.77, 5.42, 17.716], [4.5, -0.32, 18.235], [1.038, 3.124, 18.325], [2.598, -0.494, 21.734], [0.849, 0.621, 22.027], [2.599, 3.285, 23.13], [5.958, 6.556, 17.812], [6.102, 7.284, 21.538], [0.896, 0.904, 16.36], [1.074, 8.544, 19.332], [7.605, 0.966, 19.934], [8.149, 1.456, 14.78], [2.911, 6.48, 17.623], [5.591, 1.785, 15.291], [9.373, 6.706, 17.651], [7.727, 9.213, 15.532], [1.196, 0.69, 19.647], [1.293, 2.854, 11.719], [5.851, 5.284, 14.267], [7.439, 3.854, 14.458], [2.902, 9.227, 17.309], [3.972, 4.728, 13.938], [5.099, 9.816, 15.785], [9.033, 2.845, 13.356], [9.491, 7.648, 15.465], [2.588, 7.656, 15.798], [3.088, 0.65, 15.441], [2.203, 4.296, 14.828], [6.119, 8.002, 16.11], [1.033, -0.445, 17.936], [2.754, 9.352, 14.62], [7.019, 5.93, 11.815]]}, "run_times": ["melt and quench of 2 cells with the learned potential PET-MAD, 64 runs (168 atoms): 3,961 to 6,236 s each on 4 vCPUs (AMD EPYC, Intel Xeon).", "r²SCAN relaxation, 126 runs (168 atoms): 419 to 7,261 s each on 16 vCPUs (AMD EPYC, Intel Xeon).", "HSE06 single point, 4 runs (168 atoms): 572 to 2,660 s each on 16 vCPUs (AMD EPYC, Intel Xeon).", "r²SCAN relaxation, with no result as it passed its time limit: 21,604 s on 16 vCPUs (AMD EPYC)."]}